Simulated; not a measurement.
{"formula": "Tl2BaUCl8", "space_group": "Pmmm", "property": "magnetic ground state among collinear orders", "method": {"name": "r²SCAN+rVV10", "program": "dft", "known_error": "On compounds of Ce, Yb and the actinides in our tests, it told rightly whether a magnet has a net moment or is an antiferromagnet in 29 of 41, and gave moments to 30 of 43 that have no magnetic order. Its competing phases and elements may have used any of our builds. Put on one zero, their energies agreed within 0.13 meV per atom in nine of ten, but about one magnetic run in fifty ended in another state."}, "notes": ["The moments are spins alone, and a site's is that within a sphere whose radius is about 0.4 of its atom's shortest bond.", "The values with spin–orbit coupling rest on a further run, with no atom moved and the spins started along c. All the others leave it out. A small change in an actinide's spin doesn't show that the coupling matters little.", "A partly filled 5f shell has several states in r²SCAN, and a calculation can end in one that is up to 0.1 eV per atom above the lowest, with another gap and another ranking of the magnetic orders. In our tests against measurement, r²SCAN bound uranium's fluorides and chlorides too strongly, by 0.06 to 0.24 eV per atom, and most at its highest valences.", "The moments on uranium are the spins alone, without the orbital moment, which opposes the spin and is usually as large or larger. The real moments on uranium, and their order, may be quite different, or they may vanish.", "r²SCAN puts the filled 5f levels of uranium too high and the empty ones too low, so the real gap may be much wider than r²SCAN's, as it was by 1.5 to 2 eV in our tests of three dioxides.", "With spin–orbit coupling a gap in r²SCAN+rVV10 is usually too narrow, so it needn't be nearer the real one than the gap without."], "caution": "Some of these results are doubtful; see the notes after them.", "values": {"magnetic_order": "ferromagnetic", "kind_of_order_is_decided_in_this_method": false, "net_moment_μB_per_formula_unit": 2.0, "magnetisation_T": 0.064, "site_moments_μB": {"U": 1.9}, "with_spin_orbit": {"sizes_of_spin_moments_μB": {"U": 1.8}, "net_spin_moment_μB_per_formula_unit": 1.91}, "without_it_on_the_same_k_points": {"sizes_of_spin_moments_μB": {"U": 1.9}, "net_spin_moment_μB_per_formula_unit": 2.0}, "list_of_orders": [{"order": "parallel spins", "energy_meV_per_magnetic_atom": 0}, {"order": "spins opposed in none of the U–U pairs at 4.91 Å, none at 7.52 Å and all at 9.81 Å", "energy_meV_per_magnetic_atom": 0.0}, {"order": "spins opposed in none of the U–U pairs at 4.91 Å, all at 7.52 Å and none at 9.81 Å", "energy_meV_per_magnetic_atom": 0.1}, {"order": "spins opposed in none of the U–U pairs at 4.91 Å, all at 7.52 Å and all at 9.81 Å", "energy_meV_per_magnetic_atom": 0.2}, {"order": "spins opposed in all of the U–U pairs at 4.91 Å, all at 7.52 Å and none at 9.81 Å", "energy_meV_per_magnetic_atom": 1.8}]}, "structure": {"cell": {"a": 4.913, "b": 7.515, "c": 9.808}, "sites": [["Tl", "2q", 0, 0, 0.2506], ["Ba", "1f", 0.5, 0.5, 0], ["U", "1h", 0.5, 0.5, 0.5], ["Cl", "2m", 0, 0.2514, 0], ["Cl", "2n", 0, 0.2981, 0.5], ["Cl", "4v", 0.5, 0.2792, 0.2833]], "relaxed_in": "r²SCAN+rVV10", "starting_structure": "a calculated one from the Alexandria database"}, "ground_state": {"method": "r²SCAN+rVV10", "program": "dft", "energy_above_hull_meV_per_atom": 50}, "notes_on_the_results": {"notes": ["By their coarse meshes of k-points, the list's energies can be several meV off.", "The crystal's relaxation began in space group P2/m with 12 atoms in the primitive cell, and ended within 0.03 Å of the higher symmetry of space group Pmmm.", "The crystal's strongest bonds, judged by their lengths, formed layers before its relaxation, and now form a three-dimensional network.", "The magnetic order is undecided, since the lowest states are too close to rank with confidence. One of them has opposed spins and no net moment, and the values are for another.", "This is the lowest state found from 13 collinear starts. The list's distances and energies, per U, are from rougher runs with fewer k-points, on the structure relaxed from parallel spins. With the two compared states relaxed and with the full k-points, the best other state lies within 0.1 meV per U of it. In the rougher runs, an opposed order at +1.9 meV per U has a gap in r²SCAN+rVV10 that is 0.19 eV wider than parallel spins'. The list leaves out further states, from +1.8 up."]}}